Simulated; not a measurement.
{"formula": "CoIr5Ga6", "space_group": "Cmmm", "property": "relaxed structure and formation energy", "method": {"name": "r²SCAN", "program": "our DFT code", "known_error": "On magnetic metals in our tests, it missed measured formation enthalpies by 0.08 eV per atom and volumes by 2% on average. Its competing phases and elements may have used any of our builds. Put on one zero, their energies agreed within 0.13 meV per atom in nine of ten, but about one magnetic run in fifty ended in another state."}, "notes": ["A learned potential took the relaxation's first steps, and DFT finished it. No distortion of lower symmetry was looked for, except any that an order of spins or orbitals brings, so the crystal may be unstable against one.", "The values with spin–orbit coupling rest on a further run, with no atom moved and the spins started along c. All the others leave it out. In our tests on six compounds, our DFT code and VASP differed by 0.01 eV per atom on average in the coupling's effect on the formation energy.", "The hull is built from a list of measured and predicted phases of these elements, in the same method. Most of those were relaxed by a learned potential and then loosely by DFT, which in a few left the potential's cell as it was.", "In our tests the cohesive energies of 22 transition metals missed by 0.4 eV per atom on average, and a compound carries its elements' errors in proportion.", "The states at the Fermi level are averaged over about 0.1 eV.", "A label such as Ir1 counts that element's sites, in the structure's order.", "The formation energy is relative to ferromagnetic fcc Co (lower in r²SCAN than its usual form), fcc Ir and α-Ga.", "Our list of phases has no other structure of this formula, so none was compared.", "r²SCAN puts the magnetic metals Cr, Fe and Co too low in energy beside many of their compounds, so one that has been made can seem unstable, most of all where that element is among its competing phases. In our tests, the formation energies of CoSb, Co₂P, Zr₂Co, HfCo₂, FeGe, FeSi and Cr₃Si lay about 0.1 to 0.2 eV per atom above measured ones, but those of Pt's alloys with Cr or Fe (CrPt₃, FePt, FePt₃ and Fe₃Pt) lay about as far below.", "r²SCAN can give a metal moments that are too large, or that the real one lacks, and can choose the wrong order."], "caution": "Some of these results are doubtful; see the notes after them.", "values": {"formation_energy_eV_per_atom": -0.404, "energy_above_hull_meV_per_atom": 25, "cohesive_energy_eV_per_atom": 5.19, "band_gap_eV": 0.0, "states_at_fermi_level_per_eV_per_atom": 0.24, "unenhanced_sommerfeld_coefficient_mJ_per_K2_per_mol_of_atoms": 0.57, "density_g_per_cm3": 14.65, "volume_Å3_per_atom": 13.58, "magnetic_order": "ferromagnetic", "kind_of_order_is_decided_in_this_method": false, "net_moment_μB_per_formula_unit": 0.94, "formation_energy_with_spin_orbit_eV_per_atom": -0.382, "band_gap_with_spin_orbit_eV": 0.0, "states_at_fermi_level_with_spin_orbit_per_eV_per_atom": 0.25, "dimensions_of_bonding": 3, "is_polar": false, "nearest_neighbours_Å": {"Co–Ga": 2.55, "Ir–Ga": 2.57}, "neighbours": {"Co": "8 Ga (4 at 2.55 and 4 at 2.57 Å) and 6 Ir (2 at 2.99 and 4 at 3.01 Å)", "Ir1": "8 Ga (4 at 2.59 and 4 at 2.63 Å), 2 Co at 2.99 Å and 4 Ir at 3.03 Å", "Ir2": "8 Ga (2 at 2.57, 4 at 2.58 and 2 at 2.63 Å), 4 Ir (2 at 2.99 and 2 at 3.03 Å) and 2 Co at 3.01 Å", "Ir3": "8 Ga (4 at 2.62 and 4 at 2.65 Å) and 6 Ir (4 at 2.99 and 2 at 3.03 Å)", "Ga1": "6 Ir (2 at 2.57, 2 at 2.63 and 2 at 2.65 Å), 2 Co at 2.57 Å and 6 Ga (1 at 2.88, 4 at 2.98 and 1 at 3.09 Å)", "Ga2": "1 Co at 2.55 Å, 7 Ir at 2.58 to 2.65 Å and 6 Ga at 2.92 to 3.08 Å"}, "lowest_mixture_of_other_formulas": [{"formula": "IrGa", "space_group": "C2/m", "share_of_atoms": 0.583, "formation_energy_eV_per_atom": -0.441, "structure_is_by_analogy": true}, {"formula": "Ir3Ga5", "space_group": "P-4n2", "share_of_atoms": 0.333, "formation_energy_eV_per_atom": -0.517, "structure_is_from": "the Materials Project"}, {"formula": "Co", "share_of_atoms": 0.083}], "energy_above_that_mixture_meV_per_atom": 25}, "structure": {"cell": {"a": 4.265, "b": 12.803, "c": 5.97}, "sites": [["Co", "2a", 0, 0, 0], ["Ir", "2d", 0, 0, 0.5], ["Ir", "4i", 0, 0.3338, 0], ["Ir", "4j", 0, 0.3321, 0.5], ["Ga", "4l", 0, 0.5, 0.2411], ["Ga", "8n", 0, 0.163, 0.2445]], "relaxed_in": "r²SCAN", "before_relaxation": {"source": "a calculated one from the Alexandria database", "space_group": "Cmmm", "cell": {"a": 4.312, "b": 12.948, "c": 6.013}, "sites": [["Co", "2a", 0, 0, 0], ["Ir", "2d", 0, 0, 0.5], ["Ir", "4i", 0, 0.3336, 0], ["Ir", "4j", 0, 0.3322, 0.5], ["Ga", "4l", 0, 0.5, 0.2412], ["Ga", "8n", 0, 0.1628, 0.2452]]}}, "notes_on_the_results": {"notes": ["The IrGa in the mixture lies 11 meV per atom below a measured form, which is in space group Pm-3m (COD 1523837).", "The magnetic order is undecided, since the lowest states are too close to rank with confidence."]}, "run_times": {"relaxation_and_ground_state": ["The learned potential PET-OMat, first guess at the structure, which DFT may not use (12 atoms): 11 s on 4 vCPUs (AMD EPYC).", "Our DFT code, r²SCAN single point, 2 runs (12 atoms): 13 s (270 k-points, light settings) and 15 s (72 k-points, spin-polarised) on 4 vCPUs (AMD EPYC).", "Our DFT code, r²SCAN single point, 14 runs (spin-polarised): from 10 s (12 atoms, 270 k-points, light settings) to 66 s (48 atoms, 80 k-points, light settings) on 16 vCPUs (AMD EPYC), summing to 6.1 min.", "Our DFT code, r²SCAN relaxation, 2 runs (spin-polarised): 18 s (24 atoms, 120 k-points, 4 steps) and 19 s (12 atoms, 216 k-points, 5 steps) on 16 vCPUs (AMD EPYC).", "Our DFT code, r²SCAN single point with band energies (12 atoms, 560 k-points, bands at 220 k-points, spin-polarised): 31 s on 16 vCPUs (AMD EPYC).", "Our DFT code, r²SCAN single point with density of states (12 atoms, 144 k-points, 1,152-point k-mesh for the density of states, spin-polarised): 25 s on 16 vCPUs (AMD EPYC).", "Our DFT code, r²SCAN+SOC single point with density of states (12 atoms, 144 k-points, 1,152-point k-mesh for the density of states): 74 s on 16 vCPUs (AMD EPYC).", "Together these used 2.4 vCPU-hours."]}}